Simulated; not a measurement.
{"subject": "Diffusion of C along the Σ5 (001) twist boundary of W (bcc)", "series": ["Solutes and the host's own atoms diffusing along the Σ5 (001) twist boundary of W (bcc), in which the moving element changes", "Diffusion of C along grain boundaries of W (bcc), in which the boundary changes", "Diffusion of C along the Σ5 (001) twist boundary of metals, in which the host changes"], "method": "Plane-wave PAW r²SCAN, at a cutoff of 390 eV, with no spin–orbit coupling, zero-point energy, tunnelling or entropy. The periodic cell has 164 sites and one defect, 10.0 Å from its images. Its size is fixed, as are the atoms at its second boundary, 13.9 Å away on one side and 12.6 Å on the other side. The perfect crystal's cell has 128 sites, and meshes that are about as dense. A learned potential proposed the defect's forms and the hops between them, some of several atoms at once, within about 4.5 Å of the boundary. An optimiser of ours then relaxed on r²SCAN's forces the forms that might be lowest, and the forms and saddles of the lowest routes, aiming at 0.03 eV/Å, on 4 k-points and with a Gaussian smearing of 0.25 eV. Those runs had no spin. Hops in which atoms pass from site to site in a ring round the cell were left out. Each relaxed hop was traced from end to end, in steps that move no atom by more than about 1 Å, so a short one may have no points but its ends and its top. No frequencies were calculated. Each energy is a single point on 23 k-points, with a search for lower electronic states, extrapolated from a smearing of 0.15 eV. There the program solves a few k-points and interpolates to the rest, and the search's trials take a coarser mesh. The other methods are such single points on r²SCAN's deciding structures, on 23 k-points, scaled to their own volume of W: PBEsol (390 eV, lengths × 0.9952) and RPBE (390 eV, lengths × 1.0091). Lengths, charges and moments are r²SCAN's. A route is a chain of hops that carries C on without end, at least partly along the named direction, and its migration barrier is its highest point over that defect's lowest form. Each activation energy counts from the lowest state in its own cell, so where the boundary binds the mover it can have a higher one than the crystal and still carry more. An activation energy adds the cost of forming that defect from the lowest state of C in the same cell, with the host's atoms taken from or given to the perfect crystal. C was made to travel only as an interstitial.", "known_errors": "In random cases without a gap, a second search, twice as hard and on another potential, changed the easiest direction's value by 0.03 eV on average (2% of the mean value), and by over 0.1 eV in 4 of 32, and the other direction's by 0.02 eV on average (1% of the mean value), and by over 0.1 eV in 3 of 32. In tests, mostly of metals' grain boundaries, a new search in a cell of about twice the area changed the easiest direction's value by 0.15 eV on average (8% of the mean value), and by over 0.1 eV in 7 of 12, and the other direction's by 0.13 eV on average (6% of the mean value), and by over 0.1 eV in 3 of 11. One ordered boundary or interface at 0 K isn't a real one, which is more disordered and has many routes.", "lab_check": "This sort missed its lab check, of activation energies in metals. Differences between guests in one metal were off by 0.41 eV, or 148% of their measured size. Differences between metals' self-diffusion were off by 0.50 eV, or 54% of their measured size. Most guests' measurements are of the triple product, which includes segregation, and were compared with the route's top over the guest in the perfect crystal. The median of three of our higher-energy boundaries stood for a polycrystal. Each was taken in its easiest direction, though a real polycrystal needs the harder ones too.", "clean_boundary": {"method": "r²SCAN", "crystal": "bcc", "sigma": 5, "disorientation_deg": 36.87, "energy_J_m2": 3.017, "excess_volume_A": 0.27, "work_of_separation_J_m2": 5.6, "roomiest_hole_radius_A": 2.18, "roomiest_hole_radius_in_the_bulk_A": 1.77, "repeat_in_coincidence_cells": 1, "found_by": "A search of 3,122 trials on interatomic potentials, ranked by the learned PET-MAD, varied the grains' slide, the boundary's number of atoms and its repeat, at the crystal's composition. r²SCAN relaxed the lowest candidates, and this is the lowest of those that ended soundly, or the simplest that ties with it. Another form lies within 3% of its energy."}, "in_the_perfect_crystal": [{"defect": "C on a site", "searched": {"PET-MAD": {"starts": 5, "forms": 1}, "r²SCAN": {"forms": 1}}, "forms": [{"form": "A", "C": {"neighbours_A": {"W": [2.12, 2.14, 2.14, 2.14, 2.14]}, "next_atom_beyond_those_A": 3.44, "Voronoi_volume_A3": 13.2, "from_the_nearest_W_site_A": 1.32, "Bader_charge_e": -1.48}, "over_the_lowest_form_eV": {"r²SCAN": 0.0}}], "lowest_form_over_the_lowest_state_of_C_here_eV": {"r²SCAN": 1.44, "PBEsol": 1.27, "RPBE": 1.24}}, {"defect": "C as an interstitial", "searched": {"PET-MAD": {"starts": 18, "forms": 1, "paths": 8}, "r²SCAN": {"forms": 1, "paths": 1}}, "forms": [{"form": "A", "C": {"neighbours_A": {"W": [1.93, 1.93, 2.2, 2.2, 2.2, 2.2]}, "next_atom_beyond_those_A": 3.55, "Voronoi_volume_A3": 9.3, "Bader_charge_e": -1.72}, "over_the_lowest_form_eV": {"r²SCAN": 0.0}}], "lowest_form_over_the_lowest_state_of_C_here_eV": {"r²SCAN": 0.0, "PBEsol": 0.0, "RPBE": 0.0}, "main_hops": [{"hop": 1, "between_forms": ["A", "A"], "atoms_that_move_A": [["C", 1.58]], "C_at_the_top": {"neighbours_A": {"W": [1.98, 1.98, 1.98, 1.99]}, "next_atom_beyond_those_A": 2.84, "Voronoi_volume_A3": 10.2, "Bader_charge_e": -1.51}, "top_over_its_two_ends_eV": {"r²SCAN": [1.61, 1.61]}, "top_over_the_lowest_form_eV": {"r²SCAN": 1.61}}], "lowest_route_in_any_direction": {"hops_in_a_repeat": 2, "repeat_A": 3.17, "highest_hop": 1, "migration_barrier_eV": {"r²SCAN": 1.61, "PBEsol": 1.56, "RPBE": 1.48}}}], "at_the_boundary": [{"defect": "C on a site", "searched": {"PET-MAD": {"starts": 42, "forms": 28}, "r²SCAN": {"forms": 4}}, "forms": [{"form": "A", "C": {"height_A": 0.21, "neighbours_A": {"W": [2.11, 2.14, 2.15, 2.21, 2.22, 2.26]}, "next_atom_beyond_those_A": 3.53, "Voronoi_volume_A3": 11.4, "from_the_nearest_W_site_A": 2.03, "Bader_charge_e": -1.63}, "over_the_lowest_form_eV": {"r²SCAN": 0.0}}], "lowest_form_over_the_lowest_state_of_C_here_eV": {"r²SCAN": 2.01, "PBEsol": 2.13, "RPBE": 1.92}}, {"defect": "C as an interstitial", "searched": {"PET-MAD": {"starts": 224, "forms": 80, "paths": 531}, "r²SCAN": {"forms": 16, "paths": 16, "further_tops_looked_at": 2}}, "forms": [{"form": "A", "C": {"height_A": 0.2, "neighbours_A": {"W": [2.15, 2.16, 2.24, 2.24, 2.26, 2.33, 2.33]}, "next_atom_beyond_those_A": 3.64, "Voronoi_volume_A3": 10.5, "Bader_charge_e": -1.63}, "over_the_lowest_form_eV": {"r²SCAN": 0.0}}, {"form": "B", "C": {"height_A": 2.43, "neighbours_A": {"W": [2.09, 2.1, 2.1, 2.1, 2.2, 2.21]}, "next_atom_beyond_those_A": 3.49, "Voronoi_volume_A3": 10.0, "Bader_charge_e": -1.7}, "over_the_lowest_form_eV": {"r²SCAN": 0.77}}, {"form": "C", "C": {"height_A": 1.51, "neighbours_A": {"W": [2.09, 2.1, 2.1, 2.1, 2.21, 2.21]}, "next_atom_beyond_those_A": 3.48, "Voronoi_volume_A3": 10.0, "Bader_charge_e": -1.7}, "over_the_lowest_form_eV": {"r²SCAN": 0.79}}, {"form": "D", "C": {"height_A": 2.31, "neighbours_A": {"W": [2.03, 2.07, 2.07, 2.13, 2.26, 2.33]}, "next_atom_beyond_those_A": 3.44, "Voronoi_volume_A3": 10.3, "Bader_charge_e": -1.68}, "over_the_lowest_form_eV": {"r²SCAN": 1.24}}, {"form": "E", "C": {"height_A": 1.4, "neighbours_A": {"W": [2.03, 2.06, 2.07, 2.13, 2.27, 2.33]}, "next_atom_beyond_those_A": 3.43, "Voronoi_volume_A3": 10.3, "Bader_charge_e": -1.68}, "over_the_lowest_form_eV": {"r²SCAN": 1.27}}, {"form": "F", "C": {"height_A": 2.32, "neighbours_A": {"W": [2.03, 2.06, 2.07, 2.13, 2.27, 2.33]}, "next_atom_beyond_those_A": 3.44, "Voronoi_volume_A3": 10.3, "Bader_charge_e": -1.68}, "over_the_lowest_form_eV": {"r²SCAN": 1.28}}, {"form": "G", "C": {"height_A": 1.4, "neighbours_A": {"W": [2.03, 2.06, 2.07, 2.13, 2.27, 2.33]}, "next_atom_beyond_those_A": 3.44, "Voronoi_volume_A3": 10.3, "Bader_charge_e": -1.68}, "over_the_lowest_form_eV": {"r²SCAN": 1.29}}, {"form": "H", "C": {"height_A": 2.65, "neighbours_A": {"W": [2.09, 2.12, 2.15, 2.18, 2.2, 2.27]}, "next_atom_beyond_those_A": 3.15, "Voronoi_volume_A3": 10.6, "Bader_charge_e": -1.62}, "over_the_lowest_form_eV": {"r²SCAN": 1.47}}, {"form": "I", "C": {"height_A": 3.57, "neighbours_A": {"W": [2.08, 2.11, 2.16, 2.18, 2.21, 2.26]}, "next_atom_beyond_those_A": 3.18, "Voronoi_volume_A3": 10.5, "Bader_charge_e": -1.63}, "host_atoms_well_off_their_sites": 1, "over_the_lowest_form_eV": {"r²SCAN": 1.51}}, {"form": "J", "C": {"height_A": 2.65, "neighbours_A": {"W": [2.08, 2.11, 2.16, 2.18, 2.21, 2.26]}, "next_atom_beyond_those_A": 3.18, "Voronoi_volume_A3": 10.5, "Bader_charge_e": -1.62}, "over_the_lowest_form_eV": {"r²SCAN": 1.52}}, {"form": "K", "C": {"height_A": 3.57, "neighbours_A": {"W": [2.08, 2.11, 2.16, 2.18, 2.2, 2.26]}, "next_atom_beyond_those_A": 3.19, "Voronoi_volume_A3": 10.5, "Bader_charge_e": -1.63}, "host_atoms_well_off_their_sites": 1, "over_the_lowest_form_eV": {"r²SCAN": 1.53}}], "lowest_form_over_the_lowest_state_of_C_here_eV": {"r²SCAN": 0.0, "PBEsol": 0.0, "RPBE": 0.0}, "main_hops": [{"hop": 1, "between_forms": ["I", "F"], "atoms_that_move_A": [["C", 1.85]], "C_at_the_top": {"height_A": 2.96, "neighbours_A": {"W": [2.0, 2.03, 2.14, 2.23]}, "next_atom_beyond_those_A": 2.57, "Voronoi_volume_A3": 11.2, "Bader_charge_e": -1.47}, "top_over_its_two_ends_eV": {"r²SCAN": [0.52, 0.75]}, "top_over_the_lowest_form_eV": {"r²SCAN": 2.03}}, {"hop": 2, "between_forms": ["K", "D"], "atoms_that_move_A": [["C", 1.86]], "C_at_the_top": {"height_A": 2.96, "neighbours_A": {"W": [2.0, 2.02, 2.14, 2.24]}, "next_atom_beyond_those_A": 2.57, "Voronoi_volume_A3": 11.2, "Bader_charge_e": -1.46}, "top_over_its_two_ends_eV": {"r²SCAN": [0.53, 0.82]}, "top_over_the_lowest_form_eV": {"r²SCAN": 2.06}}, {"hop": 3, "between_forms": ["J", "G"], "atoms_that_move_A": [["C", 1.85]], "C_at_the_top": {"height_A": 2.04, "neighbours_A": {"W": [2.0, 2.02, 2.14, 2.23]}, "next_atom_beyond_those_A": 2.56, "Voronoi_volume_A3": 11.2, "Bader_charge_e": -1.47}, "top_over_its_two_ends_eV": {"r²SCAN": [0.54, 0.77]}, "top_over_the_lowest_form_eV": {"r²SCAN": 2.06}}, {"hop": 4, "between_forms": ["H", "E"], "atoms_that_move_A": [["C", 1.84]], "C_at_the_top": {"height_A": 2.03, "neighbours_A": {"W": [2.0, 2.03, 2.14, 2.23]}, "next_atom_beyond_those_A": 2.56, "Voronoi_volume_A3": 11.2, "Bader_charge_e": -1.46}, "top_over_its_two_ends_eV": {"r²SCAN": [0.59, 0.78]}, "top_over_the_lowest_form_eV": {"r²SCAN": 2.06}}, {"hop": 5, "between_forms": ["B", "I"], "atoms_that_move_A": [["C", 1.91]], "C_at_the_top": {"height_A": 2.91, "neighbours_A": {"W": [2.02, 2.03, 2.1, 2.25]}, "next_atom_beyond_those_A": 2.71, "Voronoi_volume_A3": 11.4, "Bader_charge_e": -1.4}, "top_over_its_two_ends_eV": {"r²SCAN": [1.29, 0.55]}, "top_over_the_lowest_form_eV": {"r²SCAN": 2.06}}, {"hop": 6, "between_forms": ["C", "H"], "atoms_that_move_A": [["C", 1.9]], "C_at_the_top": {"height_A": 1.99, "neighbours_A": {"W": [2.02, 2.03, 2.1, 2.25]}, "next_atom_beyond_those_A": 2.7, "Voronoi_volume_A3": 11.3, "Bader_charge_e": -1.4}, "top_over_its_two_ends_eV": {"r²SCAN": [1.27, 0.59]}, "top_over_the_lowest_form_eV": {"r²SCAN": 2.06}}, {"hop": 7, "between_forms": ["B", "K"], "atoms_that_move_A": [["C", 1.92]], "C_at_the_top": {"height_A": 2.91, "neighbours_A": {"W": [2.02, 2.03, 2.1, 2.25]}, "next_atom_beyond_those_A": 2.7, "Voronoi_volume_A3": 11.4, "Bader_charge_e": -1.4}, "top_over_its_two_ends_eV": {"r²SCAN": [1.3, 0.54]}, "top_over_the_lowest_form_eV": {"r²SCAN": 2.07}}, {"hop": 8, "between_forms": ["J", "C"], "atoms_that_move_A": [["C", 1.92]], "C_at_the_top": {"height_A": 1.99, "neighbours_A": {"W": [2.02, 2.03, 2.1, 2.25]}, "next_atom_beyond_those_A": 2.71, "Voronoi_volume_A3": 11.4, "Bader_charge_e": -1.4}, "top_over_its_two_ends_eV": {"r²SCAN": [0.56, 1.29]}, "top_over_the_lowest_form_eV": {"r²SCAN": 2.08}}], "lowest_route_along_[310]": {"hops_in_a_repeat": 8, "repeat_A": {"[310]": 10.02, "[-130]": 0.0}, "highest_hop": 8, "migration_barrier_eV": {"r²SCAN": 2.08, "PBEsol": 1.97, "RPBE": 1.8}}, "lowest_route_along_[-130]": {"hops_in_a_repeat": 8, "repeat_A": {"[310]": 0.0, "[-130]": 10.02}, "highest_hop": 7, "migration_barrier_eV": {"r²SCAN": 2.07, "PBEsol": 1.96, "RPBE": 1.8}}}], "result": {"in the perfect crystal": {"carried_in_r²SCAN_by": "C as an interstitial", "activation_energy_eV": {"r²SCAN": 1.61, "PBEsol": 1.56, "RPBE": 1.48}}, "along [310]": {"carried_in_r²SCAN_by": "C as an interstitial", "activation_energy_eV": {"r²SCAN": 2.08, "PBEsol": 1.97, "RPBE": 1.8}}, "along [-130]": {"carried_in_r²SCAN_by": "C as an interstitial", "activation_energy_eV": {"r²SCAN": 2.07, "PBEsol": 1.96, "RPBE": 1.8}}, "segregation_energy_eV_negative_if_bound": {"r²SCAN": -3.87, "PBEsol": -3.7, "RPBE": -3.42}, "easiest_top_over_the_lowest_state_in_the_perfect_crystal_eV": {"r²SCAN": -1.8, "PBEsol": -1.74, "RPBE": -1.63}, "easiest_direction_less_the_perfect_crystal_eV": {"r²SCAN": 0.47, "PBEsol": 0.4, "RPBE": 0.32}, "agreement": "The methods agree on the sign. In r²SCAN, PBEsol and RPBE the activation energy is higher along the boundary. They span 0.15 eV, or 32% of the largest.", "with_the_segregation_energy_counted": {"about": "That difference plus the segregation energy is the change in the activation energy of the flux of C, while it's dilute and in equilibrium with the perfect crystal. A strongly bound one soon fills its sites, and then gains less.", "easiest_direction_less_the_perfect_crystal_eV": {"r²SCAN": -3.4, "PBEsol": -3.3, "RPBE": -3.11}, "agreement": "The methods agree on the sign. In r²SCAN, PBEsol and RPBE that flux has a lower activation energy along the boundary. They span 0.29 eV, or 9% of the largest."}, "log10_rates": {"about": "The common logarithm of (kT/h) exp(−E/kT), per second, with that activation energy as E. The prefactor is assumed, and entropies and correlation are left out, so it may be off by a few powers of ten.", "at_100_C": {"easiest direction": {"r²SCAN": -15.1, "PBEsol": -13.6, "RPBE": -11.4, "spread": 3.7}, "perfect crystal": {"r²SCAN": -8.9, "PBEsol": -8.2, "RPBE": -7.1, "spread": 1.8}}, "at_400_C": {"easiest direction": {"r²SCAN": -2.4, "PBEsol": -1.5, "RPBE": -0.3, "spread": 2.1}, "perfect crystal": {"r²SCAN": 1.1, "PBEsol": 1.5, "RPBE": 2.1, "spread": 1.0}}}}, "structures": {"of": "C as an interstitial, at the boundary, relaxed in r²SCAN", "cell_A": [[10.0212, 0.0, 0.0], [0.0, 10.0212, 0.0], [-1.0159, -0.998, 26.5271]], "boundary_at_z_A": 13.26, "symbols": "W W W W W W W W W W W W W W W W W W W W W W W W W W W W W W W W W W W W W W W W W W W W W W W W W W W W W W W W W W W W W W W W W W W W W W W W W W W W W W W W W W W W W W W W W W W W W W W W W W W W W W W W W W W W W W W W W W W W W W W W W W W W W W W W W W W W W W W W W W W W W W W W W W W W W W W W W W W W W W W W W W W W C", "lowest_form_A": [[3.92, 2.61, 0.4], [5.11, -0.62, 0.41], [2.42, -0.07, 0.87], [6.6, 2.07, 0.87], [4.51, -4.01, 0.87], [4.86, 0.54, 24.97], [2.14, -0.53, 24.98], [2.71, -3.55, 25.26], [4.3, 3.55, 25.27], [6.58, -1.28, 25.9], [5.44, -3.73, 25.91], [8.94, 7.62, 0.4], [10.12, 4.39, 0.41], [7.43, 4.94, 0.87], [11.61, 7.08, 0.87], [9.52, 1.0, 0.87], [9.87, 5.56, 24.97], [7.15, 4.48, 24.98], [7.72, 1.46, 25.26], [9.31, 8.56, 25.27], [11.58, 3.73, 25.9], [10.45, 1.28, 25.91], [7.5, -0.05, 2.28], [6.52, -2.96, 2.29], [3.54, -2.0, 2.36], [5.48, 4.0, 2.37], [4.51, 1.0, 2.44], [5.52, -1.0, 3.89], [3.5, 3.0, 3.89], [4.51, -4.01, 3.93], [6.53, 2.0, 3.94], [2.48, 0.0, 3.94], [7.52, -0.01, 5.49], [3.51, -2.0, 5.51], [6.51, -3.0, 5.5], [5.51, 4.01, 5.51], [4.51, 1.0, 5.53], [5.51, -1.0, 7.07], [4.51, -4.0, 7.09], [6.51, 2.01, 7.08], [3.5, 3.0, 7.08], [2.5, 0.0, 7.1], [7.52, -0.01, 8.65], [3.5, -2.0, 8.66], [0.5, -1.01, 8.65], [6.51, -3.0, 8.69], [4.5, 1.0, 8.69], [5.51, -1.0, 10.22], [4.52, -4.0, 10.24], [6.48, 2.0, 10.2], [3.49, 2.96, 10.28], [2.51, 0.04, 10.28], [0.49, -1.01, 11.73], [3.42, -2.06, 11.76], [7.64, 0.11, 11.76], [4.7, 0.84, 11.96], [6.34, -2.82, 11.97], [3.52, 2.78, 13.28], [2.48, 0.23, 13.27], [4.55, -4.42, 13.7], [6.21, 2.59, 13.92], [6.82, -0.38, 14.14], [4.26, -1.57, 14.14], [4.86, 0.65, 15.51], [6.18, -2.65, 15.48], [1.98, -0.59, 15.7], [4.03, 3.6, 15.7], [3.0, -3.51, 15.71], [6.97, -0.5, 17.17], [5.0, -4.49, 17.2], [6.0, 2.5, 17.22], [3.0, 1.51, 17.22], [4.04, -1.5, 17.18], [5.0, 0.5, 18.76], [6.01, -2.5, 18.76], [4.0, 3.52, 18.79], [3.0, -3.5, 18.79], [2.01, -0.51, 18.79], [1.0, -2.51, 20.34], [7.0, -0.49, 20.34], [5.01, -4.51, 20.34], [3.0, 1.51, 20.37], [4.01, -1.5, 20.36], [6.0, -2.5, 21.93], [4.97, 0.5, 21.93], [3.0, -3.49, 21.94], [4.0, 3.5, 21.94], [2.03, -0.49, 21.94], [1.0, -2.5, 23.44], [4.97, -4.56, 23.45], [7.04, -0.45, 23.45], [2.89, 1.62, 23.6], [4.11, -1.61, 23.61], [12.52, 4.96, 2.28], [11.54, 2.06, 2.29], [8.55, 3.02, 2.36], [10.5, 9.01, 2.37], [9.52, 6.01, 2.44], [10.53, 4.01, 3.89], [8.51, 8.01, 3.89], [9.52, 1.0, 3.93], [11.54, 7.01, 3.94], [7.5, 5.01, 3.94], [12.53, 5.0, 5.49], [8.52, 3.01, 5.51], [11.52, 2.01, 5.5], [10.52, 9.02, 5.51], [9.52, 6.01, 5.53], [10.52, 4.01, 7.07], [9.52, 1.0, 7.08], [11.52, 7.01, 7.09], [8.52, 8.01, 7.08], [7.51, 5.02, 7.1], [12.53, 5.01, 8.66], [8.51, 3.02, 8.65], [5.5, 4.01, 8.65], [11.52, 2.01, 8.68], [9.52, 6.0, 8.7], [10.52, 4.01, 10.22], [9.54, 1.01, 10.2], [11.5, 7.01, 10.24], [8.51, 7.98, 10.27], [7.52, 5.05, 10.28], [5.51, 4.01, 11.73], [8.39, 2.91, 11.76], [12.61, 5.07, 11.76], [9.68, 5.82, 11.97], [11.33, 2.16, 11.95], [8.59, 7.77, 13.3], [7.44, 5.26, 13.3], [9.82, 0.41, 13.92], [11.47, 7.44, 13.7], [11.76, 4.58, 14.14], [9.21, 3.39, 14.14], [9.85, 5.66, 15.48], [11.17, 2.36, 15.5], [6.96, 4.45, 15.71], [9.06, 8.59, 15.71], [8.01, 1.5, 15.72], [11.98, 4.51, 17.18], [10.03, 0.51, 17.22], [11.02, 7.5, 17.2], [8.01, 6.52, 17.23], [9.05, 3.51, 17.18], [10.01, 5.51, 18.76], [11.02, 2.5, 18.76], [9.01, 8.53, 18.79], [8.01, 1.51, 18.79], [7.02, 4.5, 18.8], [6.01, 2.51, 20.35], [12.01, 4.52, 20.34], [10.02, 0.5, 20.35], [8.01, 6.52, 20.37], [9.02, 3.51, 20.36], [11.02, 2.51, 21.93], [9.99, 5.51, 21.93], [8.01, 1.52, 21.94], [9.01, 8.51, 21.94], [7.04, 4.52, 21.94], [6.01, 2.51, 23.44], [9.98, 0.45, 23.45], [12.05, 4.56, 23.45], [7.9, 6.63, 23.61], [9.12, 3.4, 23.6], [8.02, 1.5, 13.47]], "top_of_the_easiest_route_A": [[3.92, 2.61, 0.4], [5.11, -0.62, 0.41], [2.42, -0.07, 0.87], [6.6, 2.07, 0.87], [4.51, -4.01, 0.87], [4.86, 0.54, 24.97], [2.14, -0.53, 24.98], [2.71, -3.55, 25.26], [4.3, 3.55, 25.27], [6.58, -1.28, 25.9], [5.44, -3.73, 25.91], [8.94, 7.62, 0.4], [10.12, 4.39, 0.41], [7.43, 4.94, 0.87], [11.61, 7.08, 0.87], [9.52, 1.0, 0.87], [9.87, 5.56, 24.97], [7.15, 4.48, 24.98], [7.72, 1.46, 25.26], [9.31, 8.56, 25.27], [11.58, 3.73, 25.9], [10.45, 1.28, 25.91], [7.49, -0.04, 2.28], [6.51, -2.95, 2.28], [3.52, -1.99, 2.36], [5.47, 4.0, 2.36], [4.5, 1.01, 2.43], [5.5, -0.99, 3.89], [3.48, 3.01, 3.88], [4.49, -4.0, 3.93], [6.51, 2.01, 3.94], [2.46, 0.01, 3.94], [7.49, 0.01, 5.49], [3.48, -1.99, 5.5], [6.48, -2.99, 5.49], [5.48, 4.02, 5.5], [4.48, 1.02, 5.52], [5.47, -0.98, 7.07], [4.47, -3.99, 7.08], [6.48, 2.02, 7.09], [3.47, 3.02, 7.07], [2.46, 0.02, 7.08], [7.47, 0.02, 8.65], [3.46, -1.98, 8.65], [0.45, -0.98, 8.65], [6.46, -2.98, 8.67], [4.46, 1.02, 8.67], [5.45, -0.97, 10.24], [4.47, -3.98, 10.23], [6.44, 2.03, 10.25], [3.44, 3.01, 10.22], [2.45, 0.06, 10.23], [0.43, -0.99, 11.74], [3.4, -2.01, 11.76], [7.48, 0.06, 11.8], [4.54, 0.95, 11.9], [6.35, -2.88, 11.9], [3.44, 2.98, 13.22], [2.33, 0.16, 13.24], [4.43, -4.23, 13.54], [6.47, 2.36, 13.7], [6.69, -0.26, 14.34], [4.27, -1.56, 14.17], [4.25, 1.03, 14.95], [6.43, -2.88, 15.24], [1.89, -0.62, 15.67], [4.1, 3.59, 15.69], [3.05, -3.48, 15.72], [7.06, -0.55, 17.23], [5.06, -4.49, 17.21], [6.02, 2.4, 17.15], [3.03, 1.49, 17.3], [4.11, -1.47, 17.15], [5.05, 0.48, 18.81], [6.05, -2.53, 18.79], [4.05, 3.5, 18.78], [3.03, -3.54, 18.8], [2.05, -0.54, 18.8], [1.03, -2.52, 20.36], [7.04, -0.51, 20.36], [5.04, -4.53, 20.35], [3.03, 1.49, 20.39], [4.04, -1.53, 20.37], [6.03, -2.51, 21.94], [5.0, 0.48, 21.94], [3.03, -3.51, 21.94], [4.03, 3.49, 21.94], [2.05, -0.51, 21.95], [1.01, -2.51, 23.45], [4.99, -4.56, 23.45], [7.06, -0.45, 23.46], [2.9, 1.61, 23.61], [4.12, -1.62, 23.61], [12.5, 4.96, 2.28], [11.52, 2.06, 2.28], [8.54, 3.02, 2.36], [10.48, 9.01, 2.36], [9.51, 6.02, 2.43], [10.51, 4.02, 3.89], [8.49, 8.02, 3.89], [9.5, 1.01, 3.93], [11.52, 7.02, 3.94], [7.47, 5.03, 3.94], [12.5, 5.02, 5.48], [8.49, 3.02, 5.5], [11.49, 2.02, 5.49], [10.49, 9.04, 5.5], [9.49, 6.03, 5.52], [10.48, 4.03, 7.07], [9.48, 1.02, 7.08], [11.49, 7.03, 7.08], [8.48, 8.03, 7.07], [7.47, 5.03, 7.08], [12.48, 5.03, 8.64], [8.46, 3.03, 8.65], [5.46, 4.03, 8.64], [11.47, 2.03, 8.66], [9.47, 6.03, 8.68], [10.46, 4.04, 10.23], [9.46, 1.02, 10.24], [11.45, 7.04, 10.24], [8.45, 8.01, 10.24], [7.47, 5.07, 10.24], [5.46, 4.04, 11.74], [8.4, 2.99, 11.75], [12.5, 5.08, 11.76], [9.56, 5.95, 11.92], [11.34, 2.14, 11.87], [8.47, 7.94, 13.29], [7.41, 5.19, 13.28], [9.43, 0.76, 13.53], [11.52, 7.34, 13.6], [11.7, 4.65, 14.26], [9.28, 3.49, 14.16], [9.54, 5.98, 15.18], [11.35, 2.17, 15.3], [6.98, 4.41, 15.72], [9.13, 8.63, 15.7], [8.19, 1.57, 15.74], [12.02, 4.49, 17.14], [10.08, 0.52, 17.26], [11.05, 7.47, 17.22], [8.04, 6.51, 17.3], [9.12, 3.53, 17.17], [10.05, 5.49, 18.76], [11.07, 2.5, 18.76], [9.08, 8.5, 18.83], [8.06, 1.5, 18.8], [7.05, 4.46, 18.79], [6.04, 2.49, 20.34], [12.05, 4.5, 20.34], [10.06, 0.49, 20.37], [8.04, 6.5, 20.4], [9.06, 3.5, 20.37], [11.04, 2.5, 21.93], [10.01, 5.49, 21.93], [8.03, 1.51, 21.94], [9.04, 8.5, 21.95], [7.07, 4.5, 21.94], [6.02, 2.5, 23.44], [10.0, 0.45, 23.46], [12.07, 4.55, 23.46], [7.92, 6.62, 23.61], [9.13, 3.39, 23.61], [5.38, -0.12, 16.17]]}, "run_times": ["search for forms and paths on the learned potential PET-MAD, 12 runs (128 to 165 atoms): 1 to 1,647 s each on 8 vCPUs (AMD EPYC, AMD EPYC 9755, Intel Xeon).", "search for forms and paths on the learned potential PET-MAD, 2 runs (164 to 165 atoms): 13 to 3,890 s each on 16 vCPUs (AMD EPYC, Intel Xeon 6975P-C).", "force constants on the learned potential PET-MAD, from which DFT's optimiser starts, 10 runs (164 to 165 atoms): 45 to 323 s each on 8 vCPUs (AMD EPYC, AMD EPYC 9755, Intel Xeon).", "r²SCAN relaxations of forms, paths and saddles in the DFT code, 12 runs (164 to 165 atoms): 20 to 176 s each on one H100.", "r²SCAN single point, with a search for lower electronic states, in the DFT code, 22 runs (129 to 165 atoms): 33 to 64 s each on one H100.", "PBEsol stresses of the perfect crystal, for its lattice, in the DFT code (1 atoms): 4 s on 16 vCPUs (AMD EPYC).", "PBEsol single point, with a search for lower electronic states, in the DFT code, 7 runs (164 to 165 atoms): 25 to 31 s each on one H100.", "RPBE stresses of the perfect crystal, for its lattice, in the DFT code (1 atoms): 5 s on 16 vCPUs (AMD EPYC).", "RPBE single point, with a search for lower electronic states, in the DFT code, 7 runs (164 to 165 atoms): 27 to 31 s each on one H100.", "r²SCAN relaxations of forms, paths and saddles in the DFT code, 3 runs (128 to 129 atoms): 178 to 253 s each on 8 vCPUs (AMD EPYC).", "r²SCAN single point, with a search for lower electronic states, in the DFT code, 2 runs (128 atoms): 259 to 277 s each on 16 vCPUs (AMD EPYC).", "PBEsol single point, with a search for lower electronic states, in the DFT code, 3 runs (128 to 129 atoms): 14 to 18 s each on one H200.", "RPBE single point, with a search for lower electronic states, in the DFT code, 3 runs (128 to 129 atoms): 14 to 17 s each on one H200.", "r²SCAN single point, with a search for lower electronic states, in the DFT code (129 atoms): 34 s on one H200.", "PBEsol single point, with a search for lower electronic states, in the DFT code (128 atoms): 101 s on 16 vCPUs (AMD EPYC).", "RPBE single point, with a search for lower electronic states, in the DFT code (128 atoms): 89 s on 16 vCPUs (AMD EPYC)."]}